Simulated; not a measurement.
{"formula": "VMnNi4", "space_group": "C2/m", "property": "plasma frequency and Fermi velocity", "method": {"name": "r²SCAN", "program": "The DFT code and BoltzTraP2 26.3.1", "known_error": "In our tests on 28 metals, its plasma frequencies missed the measured ones by 13% in the median and were mostly too high, most of all in the magnets Fe and FeSn, at 1.7 and 2.6 times the measured."}, "notes": ["BoltzTraP2 interpolated the bands from 2114 irreducible k-points. The sums over the Fermi surface are at 300 K, without spin–orbit coupling. The plasma frequency is Drude's, unscreened. All electrons are taken to have one mean free path λ, which isn't calculated. Correlations that make electrons heavier are left out.", "These are the figures of the magnetic order that is given, and can change much with that order.", "The remaining notes are on the crystal's structure and ground state.", "r²SCAN can give a metal moments that are too large, or that the real one lacks, and can choose the wrong order."], "values": {"plasma_frequency_eV": 3.91, "rms_fermi_velocity_1e5_m_per_s": 2.81, "resistivity_times_mean_free_path_1e-16_ohm_m2": 10.5, "lowest_plasma_frequency_eV": 3.41, "highest_plasma_frequency_eV": 4.33, "resistivity_times_mean_free_path_along_best_axis_1e-16_ohm_m2": 8.83, "resistivity_times_mean_free_path_along_worst_axis_1e-16_ohm_m2": 13.2, "spin_polarisation_of_current_percent": 18}, "structure": {"cell": {"a": 4.353, "b": 7.582, "c": 4.343, "beta": 109.74}, "sites": [["V", "2a", 0, 0, 0], ["Mn", "2d", 0, 0.5, 0.5], ["Ni", "4g", 0, 0.3304, 0], ["Ni", "4h", 0, 0.1689, 0.5]], "relaxed_in": "r²SCAN", "starting_structure": "a calculated one from the Alexandria database"}, "ground_state": {"method": "r²SCAN", "program": "dft", "energy_above_hull_meV_per_atom": 88, "magnetic_order": "ferrimagnetic"}, "notes_on_the_results": {"notes": ["The plasma frequency is 4.33 eV at 12° from the normal to the bc plane, 3.93 at 12° from c and 3.41 along b, with a root mean square of 3.91.", "The resistivity times λ is 8.83 × 10⁻¹⁶ Ω m² at 14° from the normal to the bc plane, 10.3 at 14° from c and 13.2 along b, with a harmonic mean of 10.5.", "The mean plasma frequency is 3.01 eV for the majority spin and 2.49 eV for the minority spin, which add in squares. In these sums the two spins have 0.35 and 0.48 states per eV and atom, with root-mean-square velocities of 3.34 and 2.36 × 10⁵ m/s. With one relaxation time, the current's spin polarisation is 18%, in favour of the majority spin."]}, "run_times": {"this_property": ["r²SCAN single point with band energies, 9 runs (6 atoms, 1,440 k-points, spin-polarised): from 22 s (bands at 320 k-points) to 29 s (bands at 528 k-points) on 16 vCPUs (AMD EPYC), summing to 3.9 min.", "BoltzTraP2, band interpolation and Boltzmann transport, 3 runs (6 atoms): from 6 s (11 bands, 286 irreducible k-points) to 22 s (11 bands, 2,114 irreducible k-points) on 4 vCPUs (Intel Xeon), summing to 36 s.", "Together these used 65 vCPU-minutes."]}}